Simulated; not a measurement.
{"formula": "RbCdCl3", "space_group": "Pnma", "property": "point defect", "of": {"defect": "Cd on Rb's site"}, "method": {"name": "r²SCAN+rVV10 supercell at one k-point, searched from several starting structures in PBEsol, corrected for its size, and set against HSE06's band edges", "program": "VASP 6.6.1, with our DFT code for the band edges and the permittivity, and pydefect 0.10.1 for the correction"}, "notes": ["Charges from +1 to −1 were calculated, in a supercell of 60 atoms whose images lie 9.7 Å apart. There, at one mean-value k-point, away from Γ, VASP relaxed twelve defect structures with PBEsol, and then, with r²SCAN+rVV10, the best at each charge that the defect held. A relaxation stops, often at its first step in the second functional, once it is predicted to gain under 4 meV more in the first or 8 meV in the second, and that gain is counted. One that runs out of steps may have up to 50 meV left. The size correction (after Kumagai and Oba) uses a static permittivity of 5.5 to 7.6 by axis.", "The remaining notes are on the crystal's structure and ground state.", "The gap of a halide in r²SCAN+rVV10 is typically 25 to 35% too narrow, by our tests."], "caution": "Some of these results are doubtful; see the notes after them.", "values": {"host_band_gap_eV": 5.12, "stable_charges": [1, 0, -1], "transition_levels": [{"charges": "+1/0", "above_valence_band_eV": 3.66, "below_conduction_band_eV": 1.46}, {"charges": "0/-1", "above_valence_band_eV": 4.0, "below_conduction_band_eV": 1.12}], "formation_energy_with_fermi_level_at_valence_band_top_eV": {"+1": -2.49, "0": 1.17, "-1": 5.17}, "formation_energy_with_fermi_level_in_mid_gap_eV": 0.07, "growth_for_these_energies": {"favours_the_defect": "most", "chemical_potentials_from_elements_at_0_K_eV": {"Cd": 0.0, "Rb": -2.72}, "in_equilibrium_with": ["elemental Cd", "solid CdCl₂ from the Materials Project"]}, "opposite_growth": {"chemical_potentials_from_elements_at_0_K_eV": {"Cd": -2.12, "Rb": -3.42}, "in_equilibrium_with": ["Cl₂ gas at 1000 K and 1 bar", "solid Rb₄CdCl₆ from the Materials Project"], "adds_to_formation_energy_eV": 1.42}, "unpaired_electrons": {"+1": 0, "0": 1, "-1": 0}, "capture_of_a_carrier": {"charge_before": 0, "captures": "hole", "zero_phonon_line_eV": 3.66, "relaxation_energy_eV": 1.24, "mean_phonon_energy_meV": 18, "huang_rhys_factor": 69.7, "classical_barrier_to_nonradiative_capture_eV": 1.17, "emission_peak_if_radiative_eV": 2.42, "emission_width_at_300_K_eV": 0.61}}, "structure": {"cell": {"a": 8.882, "b": 4.017, "c": 14.893}, "sites": [["Rb", "4c", 0.0745, 0.25, 0.1736], ["Cd", "4c", 0.334, 0.25, 0.9434], ["Cl", "4c", 0.2125, 0.25, 0.7909], ["Cl", "4c", 0.331, 0.25, 0.5043], ["Cl", "4c", 0.4737, 0.25, 0.1012]], "relaxed_in": "r²SCAN+rVV10", "starting_structure": "a measured one from the Crystallography Open Database"}, "ground_state": {"method": "r²SCAN+rVV10", "program": "our DFT code", "energy_above_hull_meV_per_atom": 0, "magnetic_order": "none"}, "notes_on_the_results": {"notes": ["Aligned by the mean electrostatic potential, HSE06's valence-band top lies 0.54 eV below r²SCAN+rVV10's, and its conduction-band bottom 0.26 eV above r²SCAN+rVV10's, whose gap is 4.31 eV with the supercell's settings. Unless it is said below, a deep level stays put while those edges move, so its depth changes by that edge's shift.", "At a charge of +1, it has 5 Cl at 2.63 to 2.67 Å, where Rb had 9 Cl at 3.26 to 3.71 Å (of which 4 Cl are now 3.81 to 4.53 Å away), and lies 1.0 Å off the site. At a charge of 0, with one unpaired electron and 62% of the atoms' spin on one Cd, it has 6 Cl at 2.84 to 3.49 Å, where Rb had 9 Cl at 3.26 to 3.71 Å (of which 3 Cl are now 3.73 to 4.24 Å away), and lies 0.5 Å off the site. At a charge of −1, it has 9 Cl at 3.41 to 3.68 Å, 2 Rb at 3.84 Å and 1 Cd at 4.02 Å, where Rb had 9 Cl at 3.26 to 3.71 Å, 2 Rb at 4.02 Å and 1 Cd at 4.13 Å.", "At a charge of 0 the defect can capture a hole from the valence-band top, which frees 3.66 eV. The atoms then move, by 7.6 amu^½ Å in mass-weighted distance, and give 1.24 eV to phonons, so the emission peaks at 2.42 eV. Of that relaxation, 0.30 eV is the correction for the cell's size, mostly for the ions' polarisation beyond it. The motion and its forces are only those within the cell. By the forces that set off that motion, the phonons' mean energy is 18 meV, and so the Huang–Rhys factor is 70. That makes the band 0.35 eV wide at half its height in the cold, and 0.61 eV at 300 K. The two states' parabolas cross 1.2 eV up, which is the classical barrier to capture without light. Any error in HSE06's gap passes into these energies. Stiff modes rule the phonons' mean energy, so the Huang–Rhys factor is a lower bound. The hole is taken from its band's edge, though by this method it first traps itself in this crystal, by 0.77 eV, which would lower the zero-phonon line by as much. In our tests in GaN, this method's emission peaks were 0.15 to 0.9 eV too low.", "Cl₂ is taken as no richer than at 1000 K and 1 bar, and all else is at 0 K. With the Fermi level less than 2.49 eV above the valence-band top its energy is below zero, so it would form until it had pushed the Fermi level back.", "Only the nearest neighbours are listed, so longer bonds may be left out. HSE06 often makes so wide a gap too narrow, by a few tenths of an eV or, in the widest, by over 2 eV, so levels may lie further from one edge or both than is given, and one just inside the true gap may be missed. The edges' error also passes into the formation energies of charged states, and of those with a shallow or localised carrier.", "The remaining notes are on the crystal's structure and ground state.", "Learned potentials relaxed some other structures of this formula and put them higher, and DFT didn't calculate them, so one may still be lower."], "on_the_method": {"known_error": "This sort of defect wasn't checked systematically, but donors' levels deeper than 0.1 eV were 0.4 eV from measured ones on average, and anion vacancies' 0.6 eV; formation energies were 0.5 eV off for Schottky and Frenkel pairs, nearly all in halides, and a like calculation of neutral oxygen vacancies was 0.8 eV off."}}, "run_times": {"this_property": ["Our DFT code, r²SCAN single point, 2 runs (20 atoms): 18 s (20 k-points) and 30 s (84 k-points) on 4 vCPUs (AMD EPYC).", "Our DFT code, r²SCAN single point with band energies, 2 runs (20 atoms, 20 k-points): 10 s (bands at 22 k-points) and 18 s (bands at 61 k-points) on 16 vCPUs (AMD EPYC).", "Our DFT code, HSE06 single point with band energies (20 atoms, 18 k-points, bands at 2 k-points): 2.5 min on 16 vCPUs (AMD EPYC).", "Our DFT code, r²SCAN single point with band energies (20 atoms, 32 k-points, bands at 4 k-points): 23 s on 4 vCPUs (AMD EPYC).", "Our DFT code, r²SCAN DFPT Γ-point phonons, permittivity and Born charges with their ground state (20 atoms, 20 k-points, further k-points of its own for the field's response): 61 s on 16 vCPUs (AMD EPYC).", "pydefect, finite-size charge corrections, 13 runs: 2 to 3 s each on 4 vCPUs, summing to 35 s.", "Its runs, timed or not, include those on the perfect crystal, and any on an element, but not those behind its hull of competing phases."]}}